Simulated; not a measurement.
{"formula": "FeRhS4", "space_group": "P2_1/c", "property": "magnetocrystalline anisotropy and orbital moments", "method": {"name": "r²SCAN with spin–orbit coupling, in the projected form, by second variation, summed by tetrahedra, without the spins' canting", "program": "dft", "known_error": "On 20 ferromagnetic metals in our tests, given their measured structures and orders, it had the measured easy direction for 16 and the anisotropy constant within a factor of two for 10, but another order can reverse its sign. r²SCAN has no unique form for spins that can tilt. On 60 random magnets with small cells, in the DFT code but with smearing, older PAW data and coarser k-meshes, the spin–orbit part in its multicollinear form, which we trust less, differed from the projected form's by a median of 21%, and had the other sign for 6."}, "notes": ["The anisotropy is for 0 K, and includes the dipolar energy. We haven't tested the orbital moments against measurements.", "The remaining notes are on the crystal's structure and ground state.", "Without a U, r²SCAN can turn an insulating sulfide or selenide with moments into a metal, as r²SCAN did GaV₄S₈ in our tests, though most such metals had no gap in HSE06 either."], "caution": "The crystal's structure or ground state is in some doubt; see the notes after the results.", "values": {"anisotropy_constant_MJ_per_m3": 0.067, "anisotropy_energy_meV_per_magnetic_atom": 0.018, "easy_axis": "[1 0 −0.79]", "direction_is_clear_of_the_k_point_error": true, "spin_magnetisation_T": 0.12, "orbital_moments_μB": {"spins along [1 0 −0.79]": {"Fe": 0.01, "Rh": 0.014}, "spins along b": {"Fe": 0.007, "Rh": 0.018}}}, "structure": {"cell": {"a": 5.564, "b": 5.561, "c": 5.561, "beta": 90.39}, "sites": [["Fe", "2a", 0, 0, 0], ["Rh", "2d", 0.5, 0, 0.5], ["S", "4e", 0.1039, 0.1208, 0.6214], ["S", "4e", 0.3747, 0.6078, 0.6072]], "relaxed_in": "r²SCAN", "starting_structure": "a calculated one, made by putting other elements into a structure from the Materials Project or the Crystallography Open Database and relaxing it with the learned potential PET-OMat"}, "ground_state": {"method": "r²SCAN", "program": "dft", "energy_above_hull_meV_per_atom": 64, "magnetic_order": "ferromagnetic"}, "notes_on_the_results": {"notes": ["Spin–orbit coupling is added to the collinear state by second variation. In r²SCAN the spin moments within atomic spheres are Fe 0.50, Rh 0.28 μB. The magnetic atoms are taken to be those of Fe and Rh.", "The easiest direction is [1 0 −0.79]. Spins along b cost 0.0180 meV per magnetic atom more, and along [0.79 0 1], the hardest, 0.0182. The barrier between the first two is K = 0.067 MJ/m³, to within about 0.010 from the k-points and how they are summed.", "In meV per magnetic atom, the energy along b less that along [1 0 −0.79] is made of +0.0174 from spin–orbit coupling in second variation with smearing, +0.0006 from removing the smearing and +0.0000 from the dipolar fields between the atoms (without a sample's shape). Half the change in each element's spin–orbit energy is Fe −0.0104, Rh +0.0303, S −0.0029. That splits what two elements cause together equally between them, and would add up to the first part if second order were exact.", "Orbital moments are means over a site's atoms, projected on orthogonalised (Löwdin) atomic orbitals, in second variation, and positive where parallel to the atom's spin.", "The anisotropy field 2|K|/M would be 1.42 T and the hardness 2.45, but no field, magnetic hardness or energy product is given as a value where μ₀M is under 0.2 T.", "The dipolar part is summed over the spin density of the run without spin–orbit coupling. It leaves out each atom's field on itself, taking an atom to be all the points that lie nearest to it.", "In its projected form, r²SCAN sees the spin density only along the direction that is being tested, so a tilt of the spins away from that direction has no exchange field. Symmetry lets the spins cant when they lie along some of these directions. The projected form leaves out the energy of that canting, which can exceed the whole anisotropy, and reverse its sign.", "The finest k-mesh has 2,000 points. The directions' energies are summed on it by tetrahedra, which have no smearing but converge more slowly with the k-mesh. The density, the spin and orbital moments and the elements' shares have a Gaussian smearing of 0.1 eV. The PAW data and the cutoff, of 561 eV, are the defaults of the DFT code.", "The remaining notes are on the crystal's structure and ground state.", "DFT often gives a metal weak moments that the real one lacks, so this one's may not be real."]}, "run_times": {"this_property": ["r²SCAN single point (12 atoms, 250 k-points, spin-polarised): 59 s on 4 vCPUs (Intel Xeon).", "NumPy and SciPy, dipolar sum over the spin density: 10 s on 4 vCPUs (Intel Xeon).", "r²SCAN single point with force-theorem magnetic anisotropy, continued from the converged state (12 atoms, 250 k-points, 2,000-point k-mesh for the non-self-consistent bands, spin-polarised): 8.4 min on 4 vCPUs (Intel Xeon).", "Together these used 38 vCPU-minutes."]}}